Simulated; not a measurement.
{"formula": "CsEu(SO4)2", "space_group": "P-3", "property": "band gap", "method": {"name": "HSE06, without phonons or spin–orbit coupling", "program": "dft", "known_error": "We have no test on trivalent europium, whose empty 4f level may set the gap, and in our tests on three chalcogenides of divalent europium, whose gaps start from 4f levels, HSE06 was 1 to 1.5 eV narrower than the measured gap."}, "notes": ["HSE06 with spin–orbit coupling isn't set up here for magnets.", "Spin–orbit coupling, which is left out, splits a partly filled f shell, and may change this gap markedly.", "The remaining notes are on the crystal's structure and ground state.", "r²SCAN puts Eu's filled 4f levels too high, which narrows the gap of a compound of divalent Eu or closes it, and its volume can be 5% too small. It also binds trivalent Eu too weakly, by about 0.6 eV for each Eu atom beyond its usual error, in our test against measurement.", "r²SCAN can choose the wrong magnetic order, or give one to a crystal that really has none."], "caution": "The crystal's structure or ground state is in some doubt; see the notes after the results.", "values": {"band_gap_eV": 3.01, "gap_type": "direct", "valence_top_at": "Γ", "conduction_bottom_at": "Γ", "least_direct_gap_eV": 3.01, "band_gap_with_spin_orbit_eV": null}, "structure": {"cell": {"a": 5.382, "c": 8.744}, "sites": [["Cs", "1a", 0, 0, 0], ["Eu", "1b", 0, 0, 0.5], ["S", "2d", "1/3", "2/3", 0.2803], ["O", "2d", "1/3", "2/3", 0.1144], ["O", "6g", 0.1115, 0.3821, 0.3401]], "relaxed_in": "r²SCAN", "starting_structure": "a guess, made by putting other elements into another crystal's structure, and relaxing or resizing it with learned potentials"}, "ground_state": {"method": "r²SCAN", "program": "dft", "energy_above_hull_meV_per_atom": 0, "band_gap_eV": 0.56, "magnetic_order": "ferromagnetic", "kind_of_order_is_decided_in_this_method": false}, "notes_on_the_results": {"notes": ["Both edges belong to the majority spin.", "The conduction bands are as low at A, to within 0.01 eV.", "The remaining notes are on the crystal's structure and ground state.", "Its Eu has a moment of about 6 μB, which marks it as trivalent, or nearly so. The real trivalent ion has no moment in its ground state, since its orbital moment, which is left out here, cancels its spin. r²SCAN also puts its one empty majority-spin 4f level at or just above the Fermi level, which closes any real gap or makes it far too narrow.", "The magnetic order is undecided, since the lowest states are too close to rank with confidence."]}, "run_times": {"this_property": ["HSE06 single point with band energies (12 atoms, 36 k-points, bands at 2 k-points, spin-polarised): 32 s on 16 vCPUs (Intel Xeon)."]}}